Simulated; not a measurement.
{"property": "energy of a planar fault", "host": "Si", "host_structure": "diamond-cubic", "fault": "coherent twin boundary on (1 1 1)", "condition": "10×10²⁰ free electrons per cm³", "series": ["The coherent twin boundary on (1 1 1) in diamond-cubic Si, by free carriers"], "definition": "The energy is the excess over the perfect crystal, for each unit of the fault's area. The carriers have a uniform background of opposite charge in place of dopants, in the neutral crystal's lattice. The smearing weakens their binding, and a deep level can draw only on the carriers of this short cell.", "method": "r²SCAN, with plane waves and PAW, in a periodic cell of 44 atoms with no vacuum, and two boundaries in its 69 Å. The stacking defines the structure, so none was searched for. The atoms and the cell relaxed along the normal, keeping the threefold symmetry. The plane waves faded out smoothly about a cutoff of 300 eV, with Gaussian smearing of 0.1 eV, and energies are taken to zero width. It was relaxed on 13×13×1 k-points, and its energy is on 26×26×2. The DFT code's search for lower electronic states ran on each final structure, and included magnetic ones. HSE06, PBEsol and LDA repeated it as single points on r²SCAN's structures, at 300, 300 and 300 eV. The structures were scaled by 0.998 for PBEsol and 0.992 for LDA, which brings the pure host to that functional's own volume. HSE06 took the coarser mesh, and its energies add r²SCAN's change from that to the finer one. There is no spin–orbit coupling, and no vibration or temperature. Neighbours are listed out to 2.88 Å, or to 1.22 times the nearest one's distance if that is more.", "known_errors": "Against measured intrinsic, I2 and single Shockley faults in 20 semiconductors, the median error was 10% (6 mJ/m²) in r²SCAN, 11% in HSE06, 18% in PBEsol and 29% in LDA. r²SCAN missed by a factor of 1.7 to 4.6 in ZnO, where it was low, and in GaN, InN, BeO, ZnS and ZnSe, where it was high. Other stackings' energies weren't checked. Cells half as long again moved 14 faults' energies by 1.2 mJ/m² (0.5%) on average, and at most by 9 (2.5%). The effect of strain or of carriers hasn't been checked against measurements.", "fault_energy_mJ_per_m2": {"r2SCAN": 31.6, "HSE06": 30.8, "PBEsol": 19.8, "LDA": 20.5}, "agreement": "The methods agree on the sign. They span 11.8, or 46% of their mean size.", "at_the_fault_r2SCAN": {"energy_for_each_cell_of_the_plane_meV": 25.3, "area_of_that_cell_ang2": 12.84, "on_the_coarser_mesh_mJ_per_m2": 30.0, "expansion_along_the_normal_ang": -0.012, "layers_by_cubic_or_hexagonal_stacking": "ccccchcccccccccchccccc", "nearest_inequivalent_atoms": [{"element": "Si", "height_ang": -5.11, "stacking": "cubic", "neighbours_ang": "4 Si at 2.356", "bader_charge_e": -0.02}, {"element": "Si", "height_ang": -4.33, "stacking": "cubic", "neighbours_ang": "4 Si at 2.356", "bader_charge_e": -0.02}, {"element": "Si", "height_ang": -1.97, "stacking": "cubic", "neighbours_ang": "4 Si at 2.357", "bader_charge_e": -0.02}, {"element": "Si", "height_ang": -1.19, "stacking": "hexagonal", "neighbours_ang": "3 Si at 2.357, 1 Si at 2.372", "bader_charge_e": -0.02}]}, "perfect_crystal_r2SCAN": {"space_group": "Fd-3m (227)", "unstrained_cell_to_which_the_indices_refer": {"a_ang": 5.444, "b_ang": 5.444, "c_ang": 5.444, "alpha": 90.0, "beta": 90.0, "gamma": 90.0}, "bulk_modulus_at_fixed_shape_and_sites_GPa": 97, "unstrained_gap_eV": 0.77, "atoms": [{"element": "Si", "neighbours_ang": "4 Si at 2.358", "bader_charge_e": -0.02}]}, "structure_r2SCAN": {"space_group": "P6_3/mmc (194)", "cell_ang": [[3.85, 0.0, 0.0], [1.925, 3.334, 0.0], [0.0, 0.0, 69.132]], "atoms_ang": ["Si 0.000 0.000 0.011", "Si 0.000 0.000 2.369", "Si 3.850 2.223 3.153", "Si 3.850 2.223 5.511", "Si 1.925 1.111 6.295", "Si 1.925 1.111 8.652", "Si 0.000 0.000 9.435", "Si 0.000 0.000 11.792", "Si 3.850 2.223 12.574", "Si 3.850 2.223 14.931", "Si 1.925 1.111 15.716", "Si 1.925 1.111 18.088", "Si 3.850 2.223 18.872", "Si 3.850 2.223 21.229", "Si 0.000 0.000 22.011", "Si 0.000 0.000 24.368", "Si 1.925 1.111 25.151", "Si 1.925 1.111 27.508", "Si 3.850 2.223 28.292", "Si 3.850 2.223 30.650", "Si 0.000 0.000 31.435", "Si 0.000 0.000 33.792", "Si 1.925 1.111 34.577", "Si 1.925 1.111 36.934", "Si 3.850 2.223 37.719", "Si 3.850 2.223 40.076", "Si 0.000 0.000 40.861", "Si 0.000 0.000 43.218", "Si 1.925 1.111 44.001", "Si 1.925 1.111 46.358", "Si 3.850 2.223 47.140", "Si 3.850 2.223 49.497", "Si 0.000 0.000 50.281", "Si 0.000 0.000 52.653", "Si 3.850 2.223 53.438", "Si 3.850 2.223 55.795", "Si 1.925 1.111 56.577", "Si 1.925 1.111 58.934", "Si 0.000 0.000 59.717", "Si 0.000 0.000 62.074", "Si 3.850 2.223 62.858", "Si 3.850 2.223 65.216", "Si 1.925 1.111 66.000", "Si 1.925 1.111 68.358"]}, "notes_on_the_results": {"doubts": ["In HSE06 the DFT code warned of excitonic_instability. That is a numerical caution on a cell with little or no gap, and not a finding."]}, "run_times": ["r²SCAN relaxation of the perfect crystal, in the DFT code (2 atoms): 6 s on 8 vCPUs (AMD EPYC).", "r²SCAN relaxation of a fault, with single points of it and of the perfect crystal, in the DFT code (44 atoms): 144 s on 16 vCPUs (AMD EPYC).", "HSE06 single points on r²SCAN's structures, in the DFT code (44 atoms): 22 s on one H100.", "PBEsol search for the perfect crystal's volume, in the DFT code (2 atoms): 4 s on 8 vCPUs (AMD EPYC).", "PBEsol single points on r²SCAN's structures, in the DFT code (44 atoms): 76 s on 16 vCPUs (AMD EPYC).", "LDA search for the perfect crystal's volume, in the DFT code (2 atoms): 4 s on 8 vCPUs (AMD EPYC).", "LDA single points on r²SCAN's structures, in the DFT code (44 atoms): 72 s on 16 vCPUs (AMD EPYC)."]}